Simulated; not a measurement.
{"formula": "AuAlSe2", "space_group": "Ibam", "property": "self-trapping of a carrier as a small polaron", "of": {"carrier": "electron"}, "method": {"name": "r²SCAN+rVV10 supercell at one k-point, searched from several distortions in PBEsol, with the carrier's self-interaction avoided by taking its energy from an orbital of the distorted, neutral cell and its forces from a run with a twentieth of it, and corrected for the cell's size", "program": "VASP 6.6.1, with our DFT code for the permittivities, and pydefect 0.10.1 for the correction", "known_error": "In 34 cases in oxides and halides, of which only three were free holes, it agreed with measurement on whether a carrier traps itself."}, "notes": ["A starting distortion around a single atom was calculated for Au and Al, and for no other element.", "The values leave out spin–orbit coupling.", "The remaining notes are on the crystal's structure and ground state.", "The gap in r²SCAN+rVV10 is typically 20 to 30% too narrow, by our tests.", "With spin–orbit coupling a gap in r²SCAN+rVV10 is usually too narrow, so it needn't be nearer the real one than the gap without."], "caution": "The crystal's structure or ground state is in some doubt; see the notes after the results.", "values": {"trapping_energy_eV": 0.0}, "structure": {"cell": {"a": 6.598, "b": 9.407, "c": 6.189}, "sites": [["Au", "4c", 0, 0, 0], ["Al", "4b", 0.5, 0, 0.25], ["Se", "8j", 0.1911, 0.3551, 0]], "relaxed_in": "r²SCAN+rVV10", "starting_structure": "a guess, made by putting other elements into another crystal's structure, and relaxing or resizing it with learned potentials"}, "ground_state": {"method": "r²SCAN+rVV10", "program": "our DFT code", "energy_above_hull_meV_per_atom": 1, "magnetic_order": "none"}, "notes_on_the_results": {"notes": ["The supercell has 48 atoms, and its images lie 11.3 Å apart. In that cell, at one mean-value k-point, away from Γ, VASP relaxed three starting distortions with PBEsol, in which none bound the electron, and then the likeliest of them with r²SCAN+rVV10. In r²SCAN+rVV10, at that k-point, the undistorted cell's lowest empty orbital is 38% on Au, 36% on Se and 25% on Al, counting only what lies within spheres about the atoms, which would miss much of it if it is s-like.", "No self-trapped electron was found. Held on a single Au (one with 2 Se neighbours), it costs 0.25 eV more than a free electron at the conduction-band bottom, and is on the verge of spreading out. So the trapping energy is given as 0. A large polaron, wider than the cell, isn't ruled out.", "The remaining notes are on the crystal's structure and ground state.", "Only estimates put some other structures of this formula higher, so one may still be lower. They rest partly on a stored DFT result in our DFT code's r²SCAN+D4, shifted by a fit to the scale of our DFT code's r²SCAN+rVV10, and partly on a structure that a learned potential relaxed, and DFT didn't."]}, "run_times": {"this_property": ["Our DFT code, r²SCAN single point, 2 runs (8 atoms): 5 s (48 k-points) and 9 s (192 k-points) on 4 vCPUs (AMD EPYC).", "Our DFT code, r²SCAN single point with band energies, 5 runs (8 atoms, 48 k-points): from 5 s (bands at 7 k-points) to 16 s (bands at 76 k-points) on 4 vCPUs (AMD EPYC), summing to 38 s.", "Our DFT code, r²SCAN DFPT Γ-point phonons, permittivity and Born charges with their ground state (8 atoms, 72 k-points, further k-points of its own for the field's response): 40 s on 16 vCPUs (Intel Xeon).", "pydefect, finite-size charge corrections: 7 s on 4 vCPUs (Intel Xeon)."]}}